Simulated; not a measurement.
{"formula": "KAlF4", "space_group": "P2_1/m", "property": "Seebeck coefficient against doping and temperature", "of": {"carriers": "holes"}, "method": {"name": "Boltzmann equation at a constant relaxation time, on r²SCAN's bands with spin–orbit coupling", "program": "The DFT code and BoltzTraP2 26.3.1", "known_error": "In our only tests with gaps over 1 eV in r²SCAN, on three oxides and TiCoSb, whose gaps reach 2.2 eV, it fell short of all 14 measured coefficients, typically by a third."}, "notes": ["BoltzTraP2 interpolated the bands from 126 k-points that symmetry leaves distinct, and misses further points near the edges by about 1 meV.", "Each mass is that of one parabolic band with as many holes and the same conductivity or Seebeck coefficient.", "While one sign of carrier conducts, the coefficient depends on how the relaxation time changes with energy, and not on its length. The second set of values has scattering in proportion to the density of states, which in doped crystals missed measurements by more, nearly always falling short, and sometimes had the wrong sign.", "Doping only moves the Fermi level in the static crystal's bands, which is crude at 10²¹ per cm³. Phonon drag and polarons are left out, and whether the crystal can be so doped or so heated isn't calculated.", "The remaining notes are on the crystal's structure and ground state.", "The gap of a halide in r²SCAN is typically 25 to 35% too narrow, by our tests."], "caution": "Some of these results are doubtful; see the notes after them.", "structure": {"cell": {"a": 6.411, "b": 7.239, "c": 7.344, "beta": 106.63}, "sites": [["K", "2e", 0.4458, 0.25, 0.3619], ["K", "2e", 0.4629, 0.25, 0.8643], ["Al", "2a", 0, 0, 0], ["Al", "2c", 0, 0, 0.5], ["F", "2e", 0.9471, 0.25, 0.9624], ["F", "2e", 0.9549, 0.25, 0.5138], ["F", "4f", 0.0052, 0.0266, 0.2513], ["F", "4f", 0.2841, 0.0333, 0.5768], ["F", "4f", 0.2822, 0.039, 0.064]], "relaxed_in": "r²SCAN", "starting_structure": "a measured one from the Crystallography Open Database"}, "values": {"net_doping_per_cm3": [1e+18, 1e+19, 1e+20, 1e+21], "seebeck_coefficient_microvolt_per_K": {"300 K": [807, 608, 410, 212], "600 K": [841, 643, 444, 244], "900 K": [869, 671, 472, 273]}, "seebeck_coefficient_with_scattering_by_density_of_states_microvolt_per_K": {"300 K": [803, 605, 408, 217], "600 K": [841, 643, 444, 243], "900 K": [860, 662, 463, 262]}, "seebeck_coefficient_by_axis_microvolt_per_K": {"best conducting": {"300 K": [810, 612, 413, 214], "600 K": [835, 636, 438, 235], "900 K": [852, 654, 455, 254]}, "second": {"300 K": [811, 612, 414, 215], "600 K": [850, 652, 453, 253], "900 K": [1009, 811, 612, 416]}, "third": {"300 K": [743, 545, 346, 152], "600 K": [945, 748, 551, 368], "900 K": [879, 681, 482, 283]}}, "conductivity_over_relaxation_time_1e18_per_ohm_m_s": {"300 K": [0.0036, 0.036, 0.36, 3.5], "600 K": [0.0029, 0.029, 0.29, 2.8], "900 K": [0.0022, 0.022, 0.22, 2.2]}, "conductivity_over_relaxation_time_by_axis_1e18_per_ohm_m_s": {"best conducting": {"300 K": [0.0095, 0.095, 0.95, 9.4], "600 K": [0.0075, 0.075, 0.75, 7.3], "900 K": [0.0056, 0.056, 0.56, 5.3]}, "second": {"300 K": [0.00071, 0.0071, 0.071, 0.7], "600 K": [0.0006, 0.006, 0.06, 0.58], "900 K": [0.00064, 0.0064, 0.064, 0.66]}, "third": {"300 K": [0.00051, 0.0051, 0.05, 0.4], "600 K": [0.00044, 0.0044, 0.044, 0.43], "900 K": [0.00049, 0.0049, 0.049, 0.48]}}, "fermi_level_below_the_valence_band_top_eV": {"300 K": [-0.19, -0.13, -0.07, 0.0], "600 K": [-0.42, -0.3, -0.18, -0.06], "900 K": [-0.67, -0.49, -0.31, -0.12]}, "conductivity_mass_in_electron_masses": {"300 K": [7.9, 7.9, 7.9, 8.1], "600 K": [9.9, 9.9, 9.9, 10], "900 K": [13, 13, 13, 13]}, "seebeck_mass_in_electron_masses": {"300 K": [11, 11, 11, 11], "600 K": [7.4, 7.4, 7.4, 6.9], "900 K": [6.1, 6.1, 6.1, 5.9]}, "highest_power_factor_over_relaxation_time_1e10_W_per_m_K2_s": {"300 K": 16, "600 K": 16, "900 K": 16}, "doping_at_that_power_factor_per_cm3": {"300 K": 1e+21, "600 K": 1e+21, "900 K": 1e+21}, "seebeck_coefficient_at_that_power_factor_microvolt_per_K": {"300 K": 212, "600 K": 244, "900 K": 273}, "gap_of_these_bands_eV": 8.02}, "ground_state": {"method": "r²SCAN", "program": "dft", "energy_above_hull_meV_per_atom": 0, "magnetic_order": "none"}, "notes_on_the_results": {"notes": ["The holes are so heavy that they may hop rather than move in bands, which the calculation assumes.", "The bands have a gap of 8.02 eV, against a gap of 8.02 eV without spin–orbit coupling.", "Within 0.3 eV of their top, the valence bands have maxima at Γ (one valley), at the zone-boundary point k = (0, 0.5, 0) (one valley, 0.03 eV lower), at a point near k = (0.23, 0, 0.03) (2 valleys, 0.16 eV lower), at a point near k = (0.27, 0.22, 0.02) (one valley, 0.22 eV lower) and further off at other points. Here k is in the reciprocal axes of the conventional cell. Valleys with a barrier of under 15 meV between them count as one.", "The values without an axis are for grains of all orientations side by side. In so low a symmetry the axes are the conductivity's principal ones, which are found anew at each doping and temperature. It can conduct under 5% as well along the third as it does at best, so the coefficient there is of little use.", "The highest power factor is sought among the dopings of 10¹⁷ to 10²¹ per cm³ that give the coefficient the carriers' own sign, and leave the Fermi level within 0.5 eV of the gap. At 300, 600 and 900 K it is still rising at one of those limits."]}, "run_times": {"this_property": ["r²SCAN+SOC single point with band energies, 3 runs (24 atoms, 30 k-points): from 25 s (bands at 74 k-points) to 54 s (bands at 40 k-points) on 16 vCPUs, summing to 2.0 min.", "BoltzTraP2, band interpolation and Boltzmann transport (24 atoms, 23 bands, 126 irreducible k-points): 6 s on 4 vCPUs (AMD EPYC).", "BoltzTraP2, band interpolation and search for valleys (24 atoms, 23 bands, 126 irreducible k-points): 3 s on 4 vCPUs (AMD EPYC).", "Together these used 33 vCPU-minutes."]}}